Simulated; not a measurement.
{"formula": "C14H12Cl6Si2", "space_group": "P-1", "property": "spin–orbit splittings at the band edges", "method": {"name": "r²SCAN with spin–orbit coupling", "program": "dft", "known_error": "In our tests on 11 semiconductors with no atom heavier than tellurium, r²SCAN's split-off energies were typically 5% under the measured ones (in Carrier and Wei, arXiv:cond-mat/0403409), while its gaps are usually too narrow, and its spin splittings have had only one test against measurement (Sakano et al., arXiv:1205.3005)."}, "notes": ["The bands, and so the gap, were made self-consistent with spin–orbit coupling, with no atom moved.", "The crystal has an inversion, which with time reversal keeps every level twofold, so no band's spins are split.", "Coordinates of k are in the reciprocal axes of the conventional cell.", "The remaining notes are on the crystal's structure and ground state.", "In a crystal of molecules, the gap in r²SCAN+rVV10 was typically 35 to 45% narrower than by G₀W₀ in our tests."], "values": {"r²SCAN_gap_without_the_coupling_eV": 4.42, "r²SCAN_gap_with_the_coupling_eV": 4.42, "valence_top_at": "near k = (−0.44, 0.02, 0.04)", "conduction_bottom_at": "zone-boundary point k = (0, 0, 0.5)", "valence_spin_splitting_meV": 0, "valence_spin_splitting_coefficient_α_eV_Å": 0, "conduction_spin_splitting_meV": 0, "conduction_spin_splitting_coefficient_α_eV_Å": 0}, "structure": {"cell": {"a": 6.306, "b": 8.55, "c": 9.341, "alpha": 80.64, "beta": 70.75, "gamma": 68.39}, "sites": [["Si", "2i", 0.1501, 0.1946, 0.3422], ["C", "2i", 0.0409, 0.1726, 0.866], ["C", "2i", 0.0472, 0.0688, 0.7637], ["C", "2i", 0.1143, 0.9879, 0.4305], ["C", "2i", 0.1274, 0.8813, 0.3113], ["C", "2i", 0.14, 0.6722, 0.1051], ["C", "2i", 0.3122, 0.7276, 0.2781], ["C", "2i", 0.3177, 0.6232, 0.1765], ["H", "2i", 0.1423, 0.5901, 0.0271], ["H", "2i", 0.1782, 0.1325, 0.9227], ["H", "2i", 0.1916, 0.9491, 0.741], ["H", "2i", 0.2711, 0.9251, 0.4716], ["H", "2i", 0.4503, 0.6884, 0.3345], ["H", "2i", 0.4597, 0.5026, 0.1539], ["Cl", "2i", 0.1643, 0.6382, 0.6861], ["Cl", "2i", 0.268, 0.3017, 0.4663], ["Cl", "2i", 0.3965, 0.161, 0.1329]], "relaxed_in": "r²SCAN+rVV10", "starting_structure": "a measured one from the Crystallography Open Database"}, "ground_state": {"method": "r²SCAN+rVV10", "program": "dft", "energy_above_hull_meV_per_atom": 112, "magnetic_order": "none"}, "notes_on_the_results": {"notes": ["Without the coupling, neither edge is a threefold level that lies clear of the other bands, so no split-off energy is given.", "The remaining notes are on the crystal's structure and ground state.", "Its volume ends 6% smaller than in the measured structure from which it began. The calculation leaves out thermal and zero-point expansion."]}, "run_times": {"this_property": ["r²SCAN single point, 2 runs (34 atoms): 6 s (24 k-points) and 13 s (96 k-points) on 16 vCPUs (AMD EPYC).", "r²SCAN single point with band energies, 2 runs (34 atoms, 24 k-points): 9 s (bands at 30 k-points) and 17 s (bands at 77 k-points) on 16 vCPUs.", "r²SCAN+SOC single point with band energies (34 atoms, 24 k-points, with a search for the band edges over many further k-points): 26 s on 16 vCPUs (AMD EPYC).", "Together these used 19 vCPU-minutes."]}}